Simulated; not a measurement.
{"formula": "CoGaF5", "space_group": "C2/c", "property": "band gap", "method": {"name": "HSE06, without phonons or spin–orbit coupling", "program": "dft", "known_error": "In our tests on 44 magnetic insulators of 3d metals, HSE06 missed the measured gap, mostly an edge of absorption, by 0.7 eV on average, and was usually too wide."}, "notes": ["Excitations within a partly filled d shell can absorb light far below this gap.", "Coordinates of k are in the reciprocal axes of the conventional cell.", "The remaining notes are on the crystal's structure and ground state.", "r²SCAN+U can choose the wrong magnetic order, or give one to a crystal that really has none."], "values": {"band_gap_eV": 5.1, "gap_type": "indirect", "valence_top_at": "zone-boundary point k = (1, 0, 0)", "conduction_bottom_at": "Γ", "least_direct_gap_eV": 5.15, "least_direct_gap_at": "Γ", "sizes_of_the_largest_moments_within_atomic_spheres_μB": {"Co": 2.62}}, "structure": {"cell": {"a": 8.36, "b": 6.108, "c": 7.324, "beta": 115.33}, "sites": [["Co", "4e", 0, 0.4692, 0.25], ["Ga", "4a", 0, 0, 0], ["F", "4e", 0, 0.0989, 0.25], ["F", "8f", 0.034, 0.2984, 0.9654], ["F", "8f", 0.2413, 0.0507, 0.6317]], "relaxed_in": "r²SCAN+U (U = 2.3 eV on Co)", "starting_structure": "a calculated one from the Alexandria database"}, "ground_state": {"method": "r²SCAN+U", "program": "dft", "energy_above_hull_meV_per_atom": 57, "band_gap_eV": 4.13, "magnetic_order": "antiferromagnetic"}, "run_times": {"this_property": ["HSE06 single point with band energies (14 atoms, 45 k-points, bands at 6 k-points, spin-polarised): 48 s on 16 vCPUs (AMD EPYC)."]}}